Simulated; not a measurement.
{"formula": "FeOF3", "space_group": "P-1", "property": "orbital make-up of the electronic states", "method": {"name": "r²SCAN+U+rVV10 (U = 2.5 eV on Fe), with Löwdin's projections of the states", "program": "our DFT code", "known_error": "In our tests on eleven compounds of Cr to Ni, VASP's U, which acts on other orbitals than our DFT code's, gave the d states 1 to 9 points more of the valence edge, in one made the lowest empty state another band's, and moved the d states' centre up by up to 0.4 eV and the anion's p down by up to 0.6 in the five where those were compared, while another choice of orbitals often changes a share by 10 to 60% of itself."}, "notes": ["Our DFT code projects the states on free atoms' orbitals, made orthogonal by Löwdin's method, and our own script averages over energy, so counts and shares are approximate.", "A shell's centre is the mean energy of the middle 80% of its filled states, over all its element's atoms, and its marks are the means around their 10% and 90% points. Its count includes its share of the bonds, so a formally empty shell has one too.", "What a shell has below the lowest energy that is counted, as in the 2s bands of N, O and F, is left out, so its count can be short.", "Energies are from the valence-band top, and states are counted down to −12 eV. A shell may have gaps between its marks, so its centre is a mean and needn't be a level. Weight in a distant band can pull a mark far out, and the centre too.", "The U lowers the filled states of the shell that it acts on and raises the empty ones, so these figures depend on its size.", "The shares of the highest filled and the lowest empty state are means over any states that are degenerate with them. Those within 0.3 eV can differ, since a flatter band nearby can outweigh that state.", "The rest of the states lies in shells that aren't named, such as most elements' outer s, or in no orbital, as between the atoms. Most metals' empty p shells aren't projected on, so their neighbours' counts and shares take in part of that weight.", "The remaining notes are on the crystal's structure and ground state.", "In our tests on five chlorides and bromides, the gap in r²SCAN with a U was up to 1.5 eV too narrow. We have tested no fluoride, whose gap may be several eV too narrow.", "r²SCAN+U+rVV10 can choose the wrong magnetic order, or give one to a crystal that really has none."], "caution": "The crystal's structure or ground state is in some doubt; see the notes after the results.", "values": {"filled_shells": {"Fe 3d": {"electrons_per_atom": 5.5, "centre_eV": -7.27, "lower_mark_eV": -8.7, "upper_mark_eV": -3.4}, "O 2p": {"electrons_per_atom": 3.7, "centre_eV": -4.47, "lower_mark_eV": -7.0, "upper_mark_eV": 0.0}, "F 2p": {"electrons_per_atom": 5.7, "centre_eV": -4.4, "lower_mark_eV": -6.9, "upper_mark_eV": -3.0}}, "shares_within_0.3_eV_of_the_valence_band_top_percent": {"O 2p": 99}, "shares_within_0.3_eV_of_the_conduction_band_bottom_percent": {"Fe 3d": 92, "F 2p": 7, "the rest": 1}, "shares_of_the_highest_filled_state_percent": {"O 2p": 99, "F 2p": 1}, "shares_of_the_lowest_empty_state_percent": {"Fe 3d": 93, "F 2p": 5, "the rest": 2}}, "structure": {"cell": {"a": 3.848, "b": 6.019, "c": 6.687, "alpha": 104.13, "beta": 90.23, "gamma": 90.03}, "sites": [["Fe", "2i", -0.0002, 0.2508, -0.0013], ["O", "2i", 0.496, 0.102, 0.536], ["F", "2i", 0.001, 0.0525, 0.1903], ["F", "2i", 0.0015, 0.5514, 0.1928], ["F", "2i", 0.5001, 0.7487, 0.9981]], "relaxed_in": "r²SCAN+U+rVV10 (U = 2.5 eV on Fe)", "starting_structure": "a calculated one from the Alexandria database"}, "ground_state": {"method": "r²SCAN+U+rVV10", "program": "our DFT code", "energy_above_hull_meV_per_atom": 64, "magnetic_order": "antiferromagnetic"}, "notes_on_the_results": {"notes": ["The remaining notes are on the crystal's structure and ground state.", "The crystal's structure is within 0.1 Å of space group P2/m.", "The crystal holds O₂ or O₃ units that are hardly reduced. They gain from oxygen's fitted energy without having reacted, so it looks more stable than it is."]}, "run_times": {"this_property": ["Our DFT code, r²SCAN+U+rVV10 single point with density of states (20 atoms, 4×4×4 k-mesh, 9×9×9 k-mesh for the density of states, spin-polarised): 92 s on 16 vCPUs (AMD EPYC)."]}}